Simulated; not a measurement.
{"formula": "NaIF4", "space_group": "I4/mcm", "property": "band gap", "method": {"name": "HSE06, without phonons or spin–orbit coupling, but for the values that name the coupling", "program": "dft", "known_error": "In our tests on ten ionic halides to which it gave 4 to 6 eV, HSE06 was 1.1 to 2.6 eV narrower than the measured band gap."}, "notes": ["The change that spin–orbit coupling makes to the gap is from HSE06 made self-consistent with it.", "Coordinates of k are in the reciprocal axes of the conventional cell."], "values": {"band_gap_eV": 4.3, "gap_type": "direct", "valence_top_at": "zone-boundary point k = (0, 0, 1)", "conduction_bottom_at": "zone-boundary point k = (0, 0, 1)", "least_direct_gap_eV": 4.3, "band_gap_with_spin_orbit_eV": 4.17, "least_direct_gap_with_spin_orbit_eV": 4.17}, "structure": {"cell": {"a": 5.896, "c": 10.838}, "sites": [["Na", "4a", 0, 0, 0.25], ["I", "4d", 0, 0.5, 0], ["F", "16l", 0.168, 0.668, 0.1379]], "relaxed_in": "r²SCAN", "starting_structure": "a calculated one, made by putting other elements into a structure from the Materials Project or the Crystallography Open Database and relaxing it with the learned potential PET-OMat"}, "ground_state": {"method": "r²SCAN", "program": "dft", "energy_above_hull_meV_per_atom": 36, "band_gap_eV": 3.25, "band_gap_with_spin_orbit_eV": 3.11, "magnetic_order": "none"}, "run_times": {"this_property": ["HSE06 single point with band energies (12 atoms, 32 k-points, bands at 2 k-points): 7 s on 16 vCPUs (AMD EPYC).", "HSE06 single point (12 atoms, 16 k-points): 5 s on 16 vCPUs (AMD EPYC).", "HSE06+SOC single point (12 atoms, 16 k-points): 22 s on 16 vCPUs (Intel Xeon).", "Together these used 9.1 vCPU-minutes."]}}